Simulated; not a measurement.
{"formula": "KPtAtO6", "space_group": "P312", "property": "relaxed structure and formation energy", "method": {"name": "r²SCAN", "program": "our DFT code", "known_error": "On oxides and halides in our tests, it missed measured formation enthalpies by 0.07 eV per atom and volumes by 1% on average."}, "notes": ["A learned potential took the relaxation's first steps, and DFT finished it. No distortion of lower symmetry was looked for, except any that an order of spins or orbitals brings, so the crystal may be unstable against one.", "The values with spin–orbit coupling rest on a further run, with no atom moved. All the others leave it out. In our tests on six compounds, our DFT code and VASP differed by 0.01 eV per atom on average in the coupling's effect on the formation energy.", "The hull is built from a list of measured and predicted phases of these elements, in the same method. Most of those were relaxed by a learned potential and then loosely by DFT, which in a few left the potential's cell as it was.", "Our list of phases has no other structure of this formula, so none was compared.", "Nearly all the compounds of At from which the hull is built are copies of like elements' compounds, so a missing competing phase is likelier than usual.", "Spin–orbit coupling, left out unless a result names it, is strong in At. In our r²SCAN tests it raised four astatides' formation energies by 0.2 eV per At atom, lowered KAtF₄'s by as much, and narrowed the astatides' gaps by up to 0.9 eV.", "Astatine has no stable isotope, so this crystal is radioactive.", "In our tests on compounds of Rh, Ir, Pd, Pt or Au with oxygen or a halogen, the gap in r²SCAN was typically 30 to 50% narrower than HSE06's, which may itself be too wide."], "values": {"formation_energy_eV_per_atom": -0.68, "energy_above_hull_meV_per_atom": 77, "band_gap_eV": 1.13, "gap_is_direct": false, "least_direct_gap_eV": 1.34, "density_g_per_cm3": 6.06, "volume_Å3_per_atom": 16.44, "magnetic_order": "none", "formation_energy_with_spin_orbit_eV_per_atom": -0.619, "band_gap_with_spin_orbit_eV": 1.09, "least_direct_gap_with_spin_orbit_eV": 1.15, "dimensions_of_bonding": 3, "is_polar": false, "nearest_neighbours_Å": {"Pt–O": 1.99, "At–O": 2.05, "K–O": 2.73}, "neighbours": {"K": "6 O at 2.73 Å [KO₆ octahedron, angles 77 to 104°]", "Pt": "6 O at 1.99 Å [PtO₆ octahedron, angles 82 to 93°]", "At": "6 O at 2.05 Å", "O": "1 Pt at 1.99 Å, 1 At at 2.05 Å (Pt–O–At 99°) and 1 K at 2.73 Å"}, "lowest_mixture_of_other_formulas": [{"formula": "KAtO3", "space_group": "P1", "share_of_atoms": 0.556, "formation_energy_eV_per_atom": -0.98, "structure_is_by_analogy": true}, {"formula": "PtO2", "space_group": "Pnnm", "share_of_atoms": 0.333, "formation_energy_eV_per_atom": -0.625, "structure_is_from": "the Materials Project"}, {"formula": "O2", "space_group": "C2/m", "share_of_atoms": 0.111, "formation_energy_eV_per_atom": -0.028, "structure_is_from": "the Materials Project"}], "energy_above_that_mixture_meV_per_atom": 77}, "structure": {"cell": {"a": 5.338, "c": 5.998}, "sites": [["K", "1a", 0, 0, 0], ["Pt", "1d", "1/3", "2/3", 0.5], ["At", "1f", "2/3", "1/3", 0.5], ["O", "6l", 0.0095, 0.3712, 0.6828]], "relaxed_in": "r²SCAN", "before_relaxation": {"source": "a guess, made by putting other elements into another crystal's structure, with its cell estimated from like compounds, by learned potentials and a fit to DFT's volumes", "space_group": "P312", "cell": {"a": 5.423, "c": 5.969}, "sites": [["K", "1a", 0, 0, 0], ["Pt", "1d", "1/3", "2/3", 0.5], ["At", "1f", "2/3", "1/3", 0.5], ["O", "6l", 0.0152, 0.378, 0.6836]]}}, "notes_on_the_results": {"notes": ["Through its 6 O, Pt shares edges with 3 At. Through its 6 O, At shares edges with 3 Pt. That count leaves out K.", "The formation energy is relative to bcc K, fcc Pt, solid At₂ (a calculated form, as the solid has never been made) and O₂ molecules.", "The relaxed crystal is itself among the listed phases, one built by analogy with a form of KPtIO₆.", "No moments survive from a start with parallel spins.", "The band gap is indirect, from M to Γ. The least direct gap lies at M.", "Spin–orbit coupling changes the gap by at most a third, and on average narrows the direct gaps by under a third of the least one, so the bands are taken not to be inverted by it."]}, "run_times": {"relaxation_and_ground_state": ["The learned potential PET-MAD, first guess at the structure, which DFT may not use (9 atoms): 11 s on 4 vCPUs (Intel Xeon).", "Our DFT code, r²SCAN single point, 3 runs (9 atoms): from 8 s (4×4×4 k-mesh) to 26 s (81 k-points, spin-polarised) on 4 vCPUs (Intel Xeon), summing to 51 s.", "Our DFT code, r²SCAN relaxation (9 atoms, 150 k-points, 10 steps): 49 s on 4 vCPUs (AMD EPYC).", "Our DFT code, r²SCAN single point with band energies, 2 runs (9 atoms, 81 k-points): 13 s (bands at 21 k-points) and 24 s (bands at 67 k-points) on 4 vCPUs (Intel Xeon).", "Our DFT code, r²SCAN+SOC single point with band energies (9 atoms, 4×4×4 k-mesh, bands at 10 k-points): 51 s on 4 vCPUs (Intel Xeon).", "Our DFT code, r²SCAN+SOC single point with band energies (9 atoms, 4×4×4 k-mesh, with a search for the band edges over many further k-points): 75 s on 16 vCPUs (Intel Xeon).", "Together these used 33 vCPU-minutes."]}}